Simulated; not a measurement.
{"formula": "CeCd11", "space_group": "Pm-3m", "property": "magnetic ground state among collinear orders", "method": {"name": "r²SCAN", "program": "dft", "known_error": "On compounds of Ce, Yb and the actinides in our tests, it told rightly whether a magnet has a net moment or is an antiferromagnet in 29 of 41, and gave moments to 30 of 43 that have no magnetic order. Its competing phases and elements may have used any of our builds. Put on one zero, their energies agreed within 0.13 meV per atom in nine of ten, but about one magnetic run in fifty ended in another state."}, "notes": ["The moments are spins alone, and a site's is that within a sphere whose radius is about 0.4 of its atom's shortest bond.", "The polarisation is averaged over about 0.1 eV.", "r²SCAN leaves the 4f electron of trivalent Ce at the Fermi level, which can make an insulator a metal. A partly filled 4f shell has several states in r²SCAN, and a calculation can end in one that is up to 0.1 eV per atom above the lowest.", "r²SCAN can give a metal moments that are too large, or that the real one lacks, and can choose the wrong order.", "The moment on Ce is the spin alone, without the orbital moment, which opposes the spin and is usually larger."], "caution": "Some of these results are doubtful; see the notes after them.", "structure": {"cell": {"a": 9.354}, "sites": [["Ce", "3c", 0, 0.5, 0.5], ["Cd", "1a", 0, 0, 0], ["Cd", "8g", 0.343, 0.343, 0.343], ["Cd", "12i", 0, 0.2335, 0.2335], ["Cd", "12j", 0.5, 0.1548, 0.1548]], "relaxed_in": "r²SCAN", "starting_structure": "a calculated one from the Materials Project"}, "values": {"magnetic_order": "ferromagnetic", "kind_of_order_is_decided_in_this_method": false, "net_moment_μB_per_formula_unit": 1.11, "magnetisation_T": 0.047, "site_moments_μB": {"Ce": 1.1}, "spin_polarisation_at_fermi_level_percent": 4, "list_of_orders": [{"order": "spins opposed in 2/3 of the Ce–Ce pairs at 6.61 Å", "energy_meV_per_magnetic_atom": -131}, {"order": "parallel spins", "energy_meV_per_magnetic_atom": 0}, {"order": "spins opposed in half of the Ce–Ce pairs at 6.61 Å", "energy_meV_per_magnetic_atom": 43}, {"order": "no moments", "energy_meV_per_magnetic_atom": 320}]}, "ground_state": {"method": "r²SCAN", "program": "dft", "energy_above_hull_meV_per_atom": 0}, "notes_on_the_results": {"notes": ["By their coarse meshes of k-points, the list's energies can be several meV off.", "One compound that might be among its lowest competing phases, Ce₂Cd₁₇ (from the Materials Project, space group P6_3/mmc, with 38 atoms in its primitive cell), went uncalculated, so the energy above the hull may be too low.", "Learned potentials relaxed some other structures of this formula and put them higher, and DFT didn't calculate them, so one may still be lower.", "The magnetic order is undecided, since the states that were compared may fill their orbitals differently. The values are for the one that ends lowest.", "This is the lowest state found from four collinear starts. The list's distances and energies, per Ce, are from rougher runs with fewer k-points, on the structure relaxed from parallel spins. With the full k-points, and relaxed only where that promised a gain, the best other state lies 69 meV per Ce higher.", "The rougher runs and the final ones disagree by far more than their k-points explain, so they probably reached different fillings of the orbitals. So the differences from parallel spins in the list aren't couplings of the spins, and the order is in doubt."]}}